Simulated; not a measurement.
{"formula": "Sr2Ag2Ge", "space_group": "C2/c", "property": "optical response and colour of a metal", "method": {"name": "r²SCAN", "program": "dft", "known_error": "In our tests on 21 metals, its reflectance near 633 nm missed the measured one by 4 percentage points in the median, but by 19 to 28 in copper, TiN and AuAl₂, and in an earlier test by 38 in VN."}, "notes": ["The spectrum is that of independent particles, without local fields or spin–orbit coupling. The free electrons' damping isn't calculated, but taken as 0.1 eV. The transitions between bands are smeared by 0.1 eV, and their lifetimes, which would smooth peaks and dips, are left out.", "A reflectance is a flat surface's at normal incidence, and the colour is that of its mirror reflection in daylight. They and ε are means over polarisations. The film is free-standing and has that mean ε, and the sunlight is AM1.5G. The sphere is far smaller than the wavelength, and a value for a range is a mean over photon energy.", "r²SCAN puts the filled d bands of Ag too high, so any transitions from them begin too low, in a true metal by some tenths of an eV.", "The lowest plasmon is taken as the first energy at which ε₁ rises through zero with an ε₂ under 2, or under 5 if that zero is sharp. The strongest peak of energy loss can lie far higher. Over 8 eV ε₁ often grazes zero, so the plasmon can be many eV wide, and another zero could have counted. Its energy hasn't been tested against measurement."], "values": {"unscreened_plasma_energy_of_free_electrons_eV": 1.51, "least_unscreened_plasma_energy_over_polarisations_eV": 1.2, "polarisation_of_plasmon_and_onset": "in the direction in which the crystal conducts best", "lowest_plasmon_eV": 10.04, "interband_onset_eV": null, "reflectance_percent": {"450 nm": 53, "550 nm": 55, "633 nm": 55, "650 nm": 55}, "permittivity_at_633_nm": {"ε1": -3.6, "ε2": 18}, "interband_ε2": {"0.5 eV": 26, "0.75 eV": 35, "1 eV": 38, "1.25 eV": 35, "1.5 eV": 27, "2 eV": 17, "3 eV": 8.0, "5 eV": 3.7}, "plasmonic_quality_−ε1/ε2_at_633_nm": 0.2, "colour_CIELAB": {"L*": 79, "a*": -2, "b*": 3, "C*": 3}, "sunlight_absorbed_by_an_opaque_piece_percent": 44, "daylight_through_a_10_nm_film_percent": 29, "width_of_hyperbolic_range_eV": 0.0, "absorption_of_a_small_sphere_in_water_um2_per_um3": {"400 to 700 nm": 23, "700 to 1350 nm": 5.1}, "mean_interband_ε2_from_800_to_2500_nm": 33}, "structure": {"cell": {"a": 10.248, "b": 5.998, "c": 8.678, "beta": 104.78}, "sites": [["Sr", "8f", 0.1522, 0.1344, 0.1531], ["Ag", "8f", 0.1297, 0.374, 0.4944], ["Ge", "4e", 0, 0.67, 0.25]], "relaxed_in": "r²SCAN", "starting_structure": "a guess, made by putting other elements into a known structure and scaling its cell"}, "ground_state": {"method": "r²SCAN", "program": "dft", "energy_above_hull_meV_per_atom": 75, "magnetic_order": "none"}, "notes_on_the_results": {"notes": ["The free electrons' plasma energy is 1.51 eV (1.9 at 24° from c, 1.3 at 39° from a and 1.2 along b). The plasmon is given for light polarised in the direction in which the crystal conducts best. That polarisation's ε₁ first rises through zero at 0.32 eV, but with an ε₂ of 45 that is too damped to count as a plasmon. The lowest zero that is sharp, or has little loss, is the plasmon at 10.04 eV.", "Up to 8 eV, the mean ε₂ of the transitions between bands has a local peak of 38 at 1.0 eV. For light polarised in the direction in which the crystal conducts best, the ε₂ of the transitions between bands is already over 1 at 0.3 eV, the lowest energy that is looked at, so no onset is given. A clear window, in which it stays under 1 just above the plasmon, is looked for only where the plasmon lies under 5 eV.", "At 633 nm, by axis, ε is −10 + 23i at 10° from c, −2.5 + 15i nearly perpendicular to the bc plane and 1.7 + 15i along b. Depending on the polarisation, the reflectance runs from 47 to 65%, a contrast of 18 points.", "Between 0.5 and 5 eV, a small sphere of it in water absorbs with its most prominent peak at 4.74 eV, where its cross-section for each volume is 97 μm² per μm³ and ε is −1.4 + 3.9i for the polarisation that absorbs most. The sphere's plasmon needs ε₁ near −3.5 and a small ε₂.", "From 1.17 eV to 2.29 eV, ε₁ is negative for one polarisation and positive for another, and that is the widest of several such stretches. But to count as hyperbolic it has to be larger in size than ε₂ in both, and no such range is 0.05 eV wide. Within that stretch it comes nearest at 1.32 eV, where ε is −7.0 + 31i at 3° from a and 9.3 + 43i nearly perpendicular to the ab plane."]}, "run_times": {"this_property": ["r²SCAN single point with independent-particle optics (10 atoms, 240 k-points, 165 bands, k·p interpolation between the k-points): 65 s on 16 vCPUs (AMD EPYC)."]}}